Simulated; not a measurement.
{"reaction": "GeF → Ge + F", "what": "Loss of F from germanium monofluoride as a radical, in the gas", "about": "Each species is calculated as one uncharged molecule in vacuum, in its lowest form found, whatever its form in a real solid, liquid or vapour. Molecules are chosen to fill series, and some have never been made.", "series": ["Loss of F from MF as a radical, in the gas", "Loss of X from GeX as a radical, in the gas", "Loss of F from GeFₙ as a radical, in the gas"], "method": {"program": "The DFT code, in Gaussian basis sets, with all electrons and scalar relativity (X2C).", "structures": "Shapes, conformers and spins were searched with the learned potential OrbMol-v2. The lowest few of each spin were then relaxed in PBE0-D3(BJ), which also gave the harmonic vibrations. That used x2c-TZVPPall on C and H, and the energies' basis on other atoms.", "energies": "Single points on those structures, each with a search for lower electronic states, in x2c-TZVPPall (quadruple zeta from K on) with added diffuse functions, and with no counterpoise correction. Open shells are unrestricted, and so is a singlet where that lowers it. Each species has the spin that is lowest in ωB97M-V, which is the main method. ωB97M(2) is a double hybrid.", "CCSD(T)": "On restricted Hartree–Fock orbitals, in x2c-TZVPPall, plus MP2's change on going to x2c-QZVPPall with added diffuse functions. Hf to Hg instead have cc-pwCVTZ-PP and cc-pwCVQZ-PP, with core potentials. The valence is correlated, with any shells just under it, and the rest is frozen. It isn't extrapolated to a complete basis.", "thermal_terms": "An ideal gas at 1 bar, of rigid rotors with PBE0-D3(BJ)'s unscaled harmonic vibrations. The entropy of modes under about 100 cm⁻¹ is damped by Grimme's formula. Only one conformer counts, so entropies and free energies of floppy molecules are rough. All the methods share these terms, and the spin–orbit shift.", "charges_and_bond_orders": "Intrinsic charges and spin populations come from the DFT code's own form of intrinsic atomic orbitals, and bond orders are Wiberg–Mayer indices in similar orbitals.", "spin_orbit_coupling": "Only degenerate radicals' first-order lowering is counted, from their PBE0 orbitals, or for a free atom from the DFT code's built-in PBE atom."}, "check_against_measurements": "On 36 measured main-group bond enthalpies (nearly all to H, halogens or alkyls, and none of them to Ga or In), ωB97M-V is off by a mean of 10 kJ/mol (3.1%), and passes the marks that were set beforehand. Its changes between like molecules are 18% off, and 40 of the 40 clear ones have the right sign. The other methods' mean errors are PBE0-D3(BJ) 4.7% on 39, r²SCAN-D4 5.4% on 39, ωB97M(2) 3.3%, CCSD(T) 3.3% on 38. Cases that the two ωB97M functionals were probably fitted to don't count for those.", "check_of_the_search": "Of 139 random reactions that were searched again, with 2.5 times the effort and other random starts, 0 of 263 species and 2 of 32 saddles came out over 4 kJ/mol lower. The largest fall in a barrier was 41 kJ/mol (13%). The reaction enthalpies moved by a mean of 0.1 kJ/mol (0.04%). That leaves out 1 whose repeat hadn't ended.", "products_less_reactants": {"enthalpy_at_298_K_kJ_per_mol": {"ωB97M-V": 506.7, "PBE0-D3(BJ)": 497.9, "r²SCAN-D4": 512.3, "ωB97M(2)": 506.5, "CCSD(T)": 497.6}, "agreement": "The 5 values agree on its sign. They span 15 kJ/mol, or 3% of ωB97M-V's.", "its_parts_kJ_per_mol": {"ωB97M-V electronic energy": 514.2, "spin–orbit shift": -8.2, "PBE0-D3(BJ) zero-point energy": -4.0, "heating to 298 K": 4.7}, "PBE0-D3(BJ)_entropy_at_298_K_J_per_mol_K": 92, "ωB97M-V_Gibbs_energy_at_1_bar_kJ_per_mol": {"298 K": 479, "500 K": 460, "700 K": 439}, "D3(BJ)_dispersion's_part_of_PBE0's_value_kJ_per_mol": 1.1}, "the_broken_bond_in_PBE0-D3(BJ)": {"ligand": "F", "distances_Å": {"Ge–F": 1.752}, "bond_order": 0.82, "relaxed_force_constant_N_per_m": 388, "ligand's_intrinsic_charge_e": -0.54, "ligand's_Bader_charge_e": -0.73, "electronic_energy_to_part_the_unrelaxed_fragments_kJ_per_mol": 505, "their_relaxation_afterwards_kJ_per_mol": {"the rest": 0, "the ligand": 0}}, "ceilings_on_the_rate": {"method": "A rough ceiling, as no path was searched: the equilibrium constant, times the rate at which the two products would rejoin if every collision of hard spheres 5 Å across did so, and at most kT/h. A barrier to rejoining, a change of spin or the need to line up makes the real rate lower, perhaps by powers of ten. It's the forward rate alone, in the high-pressure limit, so a small molecule at a reactor's pressure can be far slower, and a surface far faster. The rates aren't checked against measurements, and an error of 10 kJ/mol changes one 8-fold at 300 °C. The methods share their entropies, whose error can be tenfold too, and isn't in the spread.", "200 °C": {"log10_of_the_rate_per_s": {"ωB97M-V": -41.0, "PBE0-D3(BJ)": -40.1, "r²SCAN-D4": -41.7, "ωB97M(2)": -41.0, "CCSD(T)": -40.0}, "spread_across_methods_in_powers_of_ten": 1.6, "in_ωB97M-V": {"set_by": "the products' parting", "ΔH_kJ_per_mol": 510, "log10_of_the_prefactor_of_exp(−ΔH/RT)_per_s": 15.2}}, "300 °C": {"log10_of_the_rate_per_s": {"ωB97M-V": -31.3, "PBE0-D3(BJ)": -30.4, "r²SCAN-D4": -31.8, "ωB97M(2)": -31.2, "CCSD(T)": -30.4}, "spread_across_methods_in_powers_of_ten": 1.3, "in_ωB97M-V": {"set_by": "the products' parting", "ΔH_kJ_per_mol": 511, "log10_of_the_prefactor_of_exp(−ΔH/RT)_per_s": 15.3}}, "400 °C": {"log10_of_the_rate_per_s": {"ωB97M-V": -24.4, "PBE0-D3(BJ)": -23.7, "r²SCAN-D4": -24.8, "ωB97M(2)": -24.3, "CCSD(T)": -23.7}, "spread_across_methods_in_powers_of_ten": 1.1, "in_ωB97M-V": {"set_by": "the products' parting", "ΔH_kJ_per_mol": 512, "log10_of_the_prefactor_of_exp(−ΔH/RT)_per_s": 15.4}}}, "species": [{"species": "GeF", "name": "germanium monofluoride", "formula": "FGe", "spin": "doublet", "⟨S²⟩_in_ωB97M-V": 0.753, "spins_tried": ["doublet", "quartet"], "starts_relaxed": {"by the learned potential": 18, "by DFT, until clearly higher": 2}, "in_PBE0-D3(BJ)": {"bonds_to_the_centre": [{"ligand": "F", "count": 1, "distances_Å": {"Ge–F": 1.752}, "bond_order": 0.82, "relaxed_force_constant_N_per_m": 388, "ligand's_intrinsic_charge_e": -0.54}], "centre's_charge_e": {"intrinsic": 0.54, "Bader": 0.73}, "centre's_intrinsic_spin_population": 0.96, "dipole_moment_D": 1.84, "highest_filled_level_eV": -5.07, "orbital_gap_eV": 2.12, "zero_point_energy_kJ_per_mol": 4.0, "entropy_at_298_K_J_per_mol_K": 234, "strongest_harmonic_infrared_bands_[cm⁻¹,km/mol]": [[661, 117]], "atoms_Å": "Ge 0.000 0.000 0.000; F -0.222 0.794 1.546"}}, {"species": "Ge", "name": "germanium atom", "formula": "Ge", "spin": "triplet", "⟨S²⟩_in_ωB97M-V": 2.003, "spins_tried": ["singlet", "triplet"], "electronic_energies_of_other_low_spins_over_this_one_kJ_per_mol": {"broken-symmetry singlet (a mixture of spins, with ⟨S²⟩ = 1.01 in ωB97M-V)": {"ωB97M-V": 26.8, "PBE0-D3(BJ)": 28.4, "r²SCAN-D4": 23.5, "ωB97M(2)": 31.8}}, "in_PBE0-D3(BJ)": {"centre's_intrinsic_spin_population": 2.0, "dipole_moment_D": 0.0, "highest_filled_level_eV": -5.38, "orbital_gap_eV": 2.08, "zero_point_energy_kJ_per_mol": 0.0, "entropy_at_298_K_J_per_mol_K": 168, "atoms_Å": "Ge 0.000 0.000 0.000"}}, {"species": "F", "name": "fluorine atom", "formula": "F", "smiles": "[F]", "spin": "doublet", "⟨S²⟩_in_ωB97M-V": 0.752}], "run_times": ["search over shapes, conformers and spins, with the learned potential OrbMol-v2 (2 atoms): 12 s on 4 vCPUs (AMD EPYC).", "PBE0-D3(BJ) relaxations and vibrations, in the DFT code, 3 runs (1 to 2 atoms): 4 to 60 s each on 4 vCPUs (AMD EPYC).", "single points in four functionals, with PBE0's charges and bond orders, in the DFT code, 4 runs (1 to 2 atoms): 3 to 29 s each on 4 vCPUs (AMD EPYC).", "CCSD(T) in a triple-zeta basis, and MP2 in a quadruple-zeta one, in the DFT code, 3 runs (1 to 2 atoms): 4 to 10 s each on 4 vCPUs (AMD EPYC).", "PBE0-D3(BJ) single points of the two unrelaxed fragments, in the DFT code (1 atoms): 5 s on 4 vCPUs (AMD EPYC)."]}